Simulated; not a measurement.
{"formula": "CsAgCu2S2", "space_group": "C2/m", "property": "refractive index and optical absorption", "method": {"name": "r²SCAN+rVV10 by independent particles, moved to HSE06's gap, without excitons, local fields, phonons or spin–orbit coupling", "program": "dft", "known_error": "In our tests on 54 crystals with direct gaps over 1.2 eV, it missed the refractive index measured below the gap by 3% on average, while Abbe numbers were about a quarter too high, and absorption near the edge was often only half the measured."}, "notes": ["The onsets share the error of HSE06's gap. In our tests on 80 compounds of Cu or Ag, HSE06 missed the measured gap by 0.35 eV on average, and was usually too narrow.", "Coordinates of k are in the reciprocal axes of the conventional cell.", "The remaining notes are on the crystal's structure and ground state.", "r²SCAN+rVV10 puts Cu's and Ag's filled d levels too high, so such a compound's gap is typically 0.6 to 1.1 eV too narrow, and can close."], "caution": "Some of these results are doubtful; see the notes after them.", "values": {"refractive_index_at_long_wavelengths": 2.19, "electronic_permittivity": 4.79, "refractive_index_at_589_nm": 2.35, "refractive_index_at_589_nm_by_polarisation": {"perpendicular to the ab plane": 2.13, "along a": 2.42, "along b": 2.49}, "birefringence_at_long_wavelengths": 0.219, "birefringence_at_589_nm": 0.361, "abbe_number": 8.0, "onset_of_direct_absorption_at_1_per_μm_eV": 3.01, "onset_above_band_gap_eV": 0.36, "onset_of_direct_absorption_at_10_per_μm_eV": 3.14, "direct_absorption_at_589_nm_per_μm": 0, "efficiency_of_an_ideal_solar_cell_0.5_μm_thick_by_direct_absorption_percent": 3.8}, "structure": {"cell": {"a": 9.736, "b": 5.307, "c": 6.346, "beta": 92.19}, "sites": [["Cs", "2a", 0, 0, 0], ["Ag", "2d", 0, 0.5, 0.5], ["Cu", "4f", 0.25, 0.25, 0.5], ["S", "4i", 0.3189, 0, 0.7485]], "relaxed_in": "r²SCAN+rVV10", "starting_structure": "a calculated one from the Open Quantum Materials Database"}, "ground_state": {"method": "r²SCAN+rVV10", "program": "dft", "energy_above_hull_meV_per_atom": 42, "magnetic_order": "none"}, "notes_on_the_results": {"notes": ["Every transition is moved up by 0.93 eV, which makes the least direct gap 3.01 eV, as in HSE06. The band gap in HSE06 is 2.65 eV, and without phonons nothing is absorbed between the two.", "The transition across r²SCAN+rVV10's least direct gap, at a point near k = (0.02, 0, 0.21), is allowed: its Kane energy 2|p|²/m is 1.69 eV, as a mean over polarisations. Another strong transition lies only 0.14 eV higher, and isn't counted.", "Some polarisation reaches 1 per μm at 3.01 eV, and at 3.73 eV all of them do, a spread of 0.72 eV. The first polarisation lies along b and the last at 4° from c, 90° apart.", "Up to 10 eV, the mean ε₂, smoothed by 0.1 eV, has 5 peaks, of which the lowest in energy and the most prominent are 4.9 at 3.6 eV, 5.8 at 5.5 eV, 4.1 at 7.9 eV and 3.5 at 9.1 eV.", "Sunlight (AM1.5G) offers 4.5 mA/cm² above the band gap of 2.65 eV, of which a film 500 nm thick on a mirror, with no reflection at its front, absorbs 1.8 by direct transitions. With only the radiative loss of a perfect absorber with that gap, a film's efficiency would be 3.8%. With so indirect a gap a real film also absorbs with a phonon's help, as silicon does, and could be far more efficient."]}, "run_times": {"this_property": ["HSE06 single point with band energies (6 atoms, 75 k-points, bands at 5 k-points): 25 s on 16 vCPUs (Intel Xeon).", "r²SCAN+rVV10 single point with independent-particle optics (6 atoms, 120 k-points, 60-point k-mesh for the optics, 69 bands, k·p interpolation between the k-points): 66 s on 4 vCPUs (Intel Xeon).", "r²SCAN+rVV10 single point with independent-particle optics (6 atoms, 120 k-points, 1 k-point for the optics, 12 empty bands): 42 s on 4 vCPUs (Intel Xeon).", "Together these used 14 vCPU-minutes."]}}